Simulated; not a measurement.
{"formula": "HfTa(PO4)3", "space_group": "R3c", "property": "electronic permittivity and Born charges", "method": {"name": "HSE06 perturbation theory, with the ions held, on the structure from r²SCAN", "program": "dft", "known_error": "In our tests of HSE06 on 19 crystals without moments, the electronic permittivity was typically 2% from the measured one, and at worst 35% too low."}, "notes": ["The indices and the reflectance, at normal incidence, hold well below the gap and above the vibrations, and the polarisability is by Clausius and Mossotti's relation. A single permittivity is a mean over directions, and the single index and the reflectance follow from the mean electronic permittivity. The principal indices are listed lowest first, and the birefringence is their spread.", "Tensors have x along a and y in the plane of a and b, and a Born tensor is that of the atom at its site's listed position, with a row for each direction of the field. An element's sites are numbered in the structure's order.", "The structure's stability wasn't tested in HSE06.", "The values leave out spin–orbit coupling.", "The remaining notes are on the crystal's structure and ground state.", "In a wide-gap oxide of Ti, V, Nb, Ta, Mo or W, the gap in r²SCAN is typically 0 to 15% below the measured edge of absorption, by our tests."], "values": {"electronic_permittivity": 2.79, "refractive_index": 1.67, "principal_refractive_indices": [1.654, 1.679, 1.679], "birefringence": 0.025, "reflectance_below_the_gap": 0.063, "electronic_polarisability_Å3_per_formula_unit": 22.3, "electronic_permittivity_tensor": [[2.82, 0, 0], [0, 2.82, 0], [0, 0, 2.74]], "born_charges_e": [{"site": "Hf", "mean": 5.51, "tensor": [[5.64, 0.13, 0], [-0.13, 5.64, 0], [0, 0, 5.27]]}, {"site": "Ta", "mean": 6.84, "tensor": [[6.85, -0.28, 0], [0.28, 6.85, 0], [0, 0, 6.81]]}, {"site": "P", "mean": 4.5, "tensor": [[4.23, 0.19, -0.26], [0.1, 5.0, 0.62], [-0.85, 0.95, 4.25]]}, {"site": "O1", "mean": -1.97, "tensor": [[-1.57, 0.66, 0.65], [0.61, -2.01, -1.03], [0.46, -0.98, -2.33]]}, {"site": "O2", "mean": -2.35, "tensor": [[-1.4, 0.98, 0.5], [1.03, -3.84, -1.37], [0.66, -1.56, -1.8]]}, {"site": "O3", "mean": -2.11, "tensor": [[-1.51, -0.86, -0.45], [-0.88, -3.29, -0.87], [-0.64, -1.12, -1.54]]}, {"site": "O4", "mean": -2.18, "tensor": [[-1.43, -0.71, -0.71], [-0.74, -2.51, -1.56], [-0.65, -1.44, -2.61]]}]}, "structure": {"cell": {"a": 8.774, "c": 22.51}, "sites": [["Hf", "6a", 0, 0, -0.0016], ["Ta", "6a", 0, 0, 0.215], ["P", "18b", 0.0564, 0.3805, 0.2745], ["O", "18b", 0.0225, 0.1966, 0.5534], ["O", "18b", 0.0445, 0.1999, 0.2649], ["O", "18b", 0.1447, 0.4601, 0.618], ["O", "18b", 0.1742, 0.4663, 0.3296]], "relaxed_in": "r²SCAN", "starting_structure": "a calculated one from the Materials Project"}, "ground_state": {"method": "r²SCAN", "program": "dft", "energy_above_hull_meV_per_atom": 0, "magnetic_order": "none"}, "run_times": {"this_property": ["HSE06 single point (34 atoms, 9 k-points): 17 s on 16 vCPUs (AMD EPYC).", "HSE06 DFPT permittivity and Born charges with their ground state (34 atoms, 9 k-points, further k-points of its own for the field's response): 92 s on 32 vCPUs (Intel Xeon).", "Together these used 54 vCPU-minutes."]}}